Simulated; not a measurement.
{"series": "Ions by the loss of Cl from AlCl₃₋ₙ(OH)ₙ, in the gas", "what_changes": "the number of Cl ligands that OH replaces, n", "about": "These values are gathered from the members' own records, and the series may have further members that aren't given here. A pair of members is compared in the methods that have both. The methods disagree on it if two put it in opposite orders, each by more than any stated margin, and it's otherwise too close to tell if one is within that margin. Signs are counted likewise. A percentage is null where the mean size is within the margin. Agreement between methods doesn't show that they're right.", "quantities": [{"quantity": "the threshold at 0 K of dissociative attachment, with the electron on what is lost, in eV", "methods_and_checks": ["A threshold is the least energy that an electron has to bring for the parts at rest, with no barrier or resonance calculated, and a negative one means that the step gives out energy. Single points in PySCF, in a triple-zeta basis with diffuse functions (quadruple zeta for CCSD(T)), on ωB97X-D3(BJ) structures, with a shared spin–orbit shift and, unless the value is vertical, zero-point energy. A member may never have been made. Each ion has the lowest form that any start reached. Other isomers weren't searched for, and may lie lower. Thresholds of attachment aren't checked against measurements."], "members": [{"member": "e⁻ + AlCl3 → AlCl2 + Cl⁻", "ωB97M-V": 1.42, "PBE0-D3(BJ)": 1.29, "r²SCAN-D4": 1.29, "B2GP-PLYP-D3(BJ)": 1.37, "CCSD(T)": 1.44}, {"member": "e⁻ + AlCl2(OH) → AlCl(OH) + Cl⁻", "ωB97M-V": 1.5, "PBE0-D3(BJ)": 1.36, "r²SCAN-D4": 1.36, "B2GP-PLYP-D3(BJ)": 1.45, "CCSD(T)": 1.51}, {"member": "e⁻ + AlCl(OH)2 → Al(OH)2 + Cl⁻", "ωB97M-V": 1.59, "PBE0-D3(BJ)": 1.44, "r²SCAN-D4": 1.43, "B2GP-PLYP-D3(BJ)": 1.54, "CCSD(T)": 1.59}], "agreement": {"margin": 0.05, "all methods": {"on_each_member's_sign": {"agree": 3, "disagree": 0}, "on_each_pair's_order": {"agree": 3, "disagree": 0}}, "PBE0-D3(BJ) against ωB97M-V": {"on_each_member's_sign": {"agree": 3, "disagree": 0}, "on_each_pair's_order": {"agree": 3, "disagree": 0}, "mean_difference": -0.14, "mean_absolute_difference_as_percent_of_the_mean_size": 9.3, "mean_absolute_difference_in_changes_between_members_as_percent_of_their_mean_size": 11.8}, "r²SCAN-D4 against ωB97M-V": {"on_each_member's_sign": {"agree": 3, "disagree": 0}, "on_each_pair's_order": {"agree": 3, "disagree": 0}, "mean_difference": -0.143, "mean_absolute_difference_as_percent_of_the_mean_size": 9.5, "mean_absolute_difference_in_changes_between_members_as_percent_of_their_mean_size": 17.6}, "B2GP-PLYP-D3(BJ) against ωB97M-V": {"on_each_member's_sign": {"agree": 3, "disagree": 0}, "on_each_pair's_order": {"agree": 3, "disagree": 0}, "mean_difference": -0.05, "mean_absolute_difference_as_percent_of_the_mean_size": 3.3, "mean_absolute_difference_in_changes_between_members_as_percent_of_their_mean_size": 0.0}, "CCSD(T) against ωB97M-V": {"on_each_member's_sign": {"agree": 3, "disagree": 0}, "on_each_pair's_order": {"agree": 3, "disagree": 0}, "mean_difference": 0.01, "mean_absolute_difference_as_percent_of_the_mean_size": 0.7, "mean_absolute_difference_in_changes_between_members_as_percent_of_their_mean_size": 11.8}}}, {"quantity": "the threshold at 0 K of dissociative ionisation, in eV", "methods_and_checks": ["A threshold is the least energy that an electron has to bring for the parts at rest, with no barrier or resonance calculated, and a negative one means that the step gives out energy. Single points in PySCF, in a triple-zeta basis with diffuse functions (quadruple zeta for CCSD(T)), on ωB97X-D3(BJ) structures, with a shared spin–orbit shift and, unless the value is vertical, zero-point energy. A member may never have been made. Each ion has the lowest form that any start reached. Other isomers weren't searched for, and may lie lower. The check that follows covers only the members that are marked as within it. On 16 measured thresholds of dissociative ionisation (of halomethanes, three hydrides and three carbonyls), ωB97M-V is off by a mean of 0.25 eV (2.1%), which passes the limit of 3% that was set beforehand, as do its trends."], "members": [{"member": "e⁻ + AlCl3 → AlCl2⁺ + Cl + 2 e⁻", "ωB97M-V": 12.74, "PBE0-D3(BJ)": 12.75, "r²SCAN-D4": 12.82, "B2GP-PLYP-D3(BJ)": 12.69, "CCSD(T)": 12.79}, {"member": "e⁻ + AlCl2(OH) → AlCl(OH)⁺ + Cl + 2 e⁻", "ωB97M-V": 12.54, "PBE0-D3(BJ)": 12.56, "r²SCAN-D4": 12.63, "B2GP-PLYP-D3(BJ)": 12.49, "CCSD(T)": 12.58}, {"member": "e⁻ + AlCl(OH)2 → Al(OH)2⁺ + Cl + 2 e⁻", "note": "Al(OH)2⁺ keeps 2 imaginary modes, of up to 89i cm⁻¹, which pushing the atoms that way didn't remove.", "ωB97M-V": 12.32, "PBE0-D3(BJ)": 12.35, "r²SCAN-D4": 12.42, "B2GP-PLYP-D3(BJ)": 12.27, "CCSD(T)": 12.36}], "agreement": {"margin": 0.05, "all methods": {"on_each_member's_sign": {"agree": 3, "disagree": 0}, "on_each_pair's_order": {"agree": 3, "disagree": 0}}, "PBE0-D3(BJ) against ωB97M-V": {"on_each_member's_sign": {"agree": 3, "disagree": 0}, "on_each_pair's_order": {"agree": 3, "disagree": 0}, "mean_difference": 0.02, "mean_absolute_difference_as_percent_of_the_mean_size": 0.2, "mean_absolute_difference_in_changes_between_members_as_percent_of_their_mean_size": 4.8}, "r²SCAN-D4 against ωB97M-V": {"on_each_member's_sign": {"agree": 3, "disagree": 0}, "on_each_pair's_order": {"agree": 3, "disagree": 0}, "mean_difference": 0.09, "mean_absolute_difference_as_percent_of_the_mean_size": 0.7, "mean_absolute_difference_in_changes_between_members_as_percent_of_their_mean_size": 4.8}, "B2GP-PLYP-D3(BJ) against ωB97M-V": {"on_each_member's_sign": {"agree": 3, "disagree": 0}, "on_each_pair's_order": {"agree": 3, "disagree": 0}, "mean_difference": -0.05, "mean_absolute_difference_as_percent_of_the_mean_size": 0.4, "mean_absolute_difference_in_changes_between_members_as_percent_of_their_mean_size": 0.0}, "CCSD(T) against ωB97M-V": {"on_each_member's_sign": {"agree": 3, "disagree": 0}, "on_each_pair's_order": {"agree": 3, "disagree": 0}, "mean_difference": 0.0433, "mean_absolute_difference_as_percent_of_the_mean_size": 0.3, "mean_absolute_difference_in_changes_between_members_as_percent_of_their_mean_size": 2.4}}}, {"quantity": "the threshold at 0 K of dissociative attachment, with the electron on what remains, in eV", "methods_and_checks": ["A threshold is the least energy that an electron has to bring for the parts at rest, with no barrier or resonance calculated, and a negative one means that the step gives out energy. Single points in PySCF, in a triple-zeta basis with diffuse functions (quadruple zeta for CCSD(T)), on ωB97X-D3(BJ) structures, with a shared spin–orbit shift and, unless the value is vertical, zero-point energy. A member may never have been made. Each ion has the lowest form that any start reached. Other isomers weren't searched for, and may lie lower. Thresholds of attachment aren't checked against measurements."], "members": [{"member": "e⁻ + AlCl3 → AlCl2⁻ + Cl", "ωB97M-V": 2.58, "PBE0-D3(BJ)": 2.58, "r²SCAN-D4": 2.77, "B2GP-PLYP-D3(BJ)": 2.63, "CCSD(T)": 2.62}, {"member": "e⁻ + AlCl2(OH) → AlCl(OH)⁻ + Cl", "ωB97M-V": 3.04, "PBE0-D3(BJ)": 3.03, "r²SCAN-D4": 3.21, "B2GP-PLYP-D3(BJ)": 3.1, "CCSD(T)": 3.06}, {"member": "e⁻ + AlCl(OH)2 → Al(OH)2⁻ + Cl", "ωB97M-V": 3.68, "PBE0-D3(BJ)": 3.64, "r²SCAN-D4": 3.78, "B2GP-PLYP-D3(BJ)": 3.71, "CCSD(T)": 3.65}], "agreement": {"margin": 0.05, "all methods": {"on_each_member's_sign": {"agree": 3, "disagree": 0}, "on_each_pair's_order": {"agree": 3, "disagree": 0}}, "PBE0-D3(BJ) against ωB97M-V": {"on_each_member's_sign": {"agree": 3, "disagree": 0}, "on_each_pair's_order": {"agree": 3, "disagree": 0}, "mean_difference": -0.0167, "mean_absolute_difference_as_percent_of_the_mean_size": 0.5, "mean_absolute_difference_in_changes_between_members_as_percent_of_their_mean_size": 3.6}, "r²SCAN-D4 against ωB97M-V": {"on_each_member's_sign": {"agree": 3, "disagree": 0}, "on_each_pair's_order": {"agree": 3, "disagree": 0}, "mean_difference": 0.153, "mean_absolute_difference_as_percent_of_the_mean_size": 4.9, "mean_absolute_difference_in_changes_between_members_as_percent_of_their_mean_size": 8.2}, "B2GP-PLYP-D3(BJ) against ωB97M-V": {"on_each_member's_sign": {"agree": 3, "disagree": 0}, "on_each_pair's_order": {"agree": 3, "disagree": 0}, "mean_difference": 0.0467, "mean_absolute_difference_as_percent_of_the_mean_size": 1.5, "mean_absolute_difference_in_changes_between_members_as_percent_of_their_mean_size": 2.7}, "CCSD(T) against ωB97M-V": {"on_each_member's_sign": {"agree": 3, "disagree": 0}, "on_each_pair's_order": {"agree": 3, "disagree": 0}, "mean_difference": 0.01, "mean_absolute_difference_as_percent_of_the_mean_size": 1.0, "mean_absolute_difference_in_changes_between_members_as_percent_of_their_mean_size": 6.4}}}]}